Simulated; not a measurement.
{"formula": "Ag3GeP7", "space_group": "P2_1/m", "property": "refractive index and optical absorption", "method": {"name": "r²SCAN by independent particles, moved to HSE06's gap, without excitons, local fields, phonons or spin–orbit coupling", "program": "dft", "known_error": "In our tests on 54 crystals with direct gaps over 1.2 eV, it missed the refractive index measured below the gap by 3% on average, while Abbe numbers were about a quarter too high, and absorption near the edge was often only half the measured."}, "notes": ["The onsets share the error of HSE06's gap. In our tests on 80 compounds of Cu or Ag, HSE06 missed the measured gap by 0.35 eV on average, and was usually too narrow.", "Coordinates of k are in the reciprocal axes of the conventional cell."], "caution": "The crystal's structure or ground state is in some doubt; see the notes after the results.", "structure": {"cell": {"a": 6.26, "b": 11.015, "c": 6.412, "beta": 107.21}, "sites": [["Ag", "2e", 0.0788, 0.25, 0.3205], ["Ag", "4f", 0.3053, 0.6101, 0.6877], ["Ge", "2e", 0.6939, 0.25, 0.9498], ["P", "2e", 0.2939, 0.25, 0.7308], ["P", "4f", 0.1701, 0.0814, 0.8396], ["P", "4f", 0.1969, 0.5993, 0.279], ["P", "4f", 0.2811, 0.0834, 0.1962]], "relaxed_in": "r²SCAN", "starting_structure": "a guess, made by putting other elements into another crystal's structure, and relaxing or resizing it with learned potentials"}, "values": {"refractive_index_at_long_wavelengths": 3.71, "electronic_permittivity": 13.7, "refractive_index_at_589_nm": 4.74, "refractive_index_at_589_nm_by_polarisation": {"at 31° from c": 4.27, "at 14° from a": 4.87, "along b": 5.06}, "birefringence_at_long_wavelengths": 0.187, "birefringence_at_589_nm": 0.783, "abbe_number": null, "onset_of_direct_absorption_at_1_per_μm_eV": 1.4, "onset_above_band_gap_eV": 0.63, "onset_of_direct_absorption_at_10_per_μm_eV": 1.86, "direct_absorption_at_589_nm_per_μm": 17, "efficiency_of_an_ideal_solar_cell_0.5_μm_thick_by_direct_absorption_percent": 16.6}, "ground_state": {"method": "r²SCAN", "program": "dft", "energy_above_hull_meV_per_atom": 0, "magnetic_order": "none"}, "notes_on_the_results": {"notes": ["Every transition is moved up by 0.40 eV, which makes the least direct gap 0.84 eV, as in HSE06. The band gap in HSE06 is 0.77 eV, and without phonons nothing is absorbed between the two.", "The transition across r²SCAN's least direct gap, at a point near k = (0.3, 0, 0.38), is weak: its Kane energy 2|p|²/m is 0.06 eV, as a mean over polarisations. The first transition at that point whose mean Kane energy is 1 eV or more lies 1.24 eV higher.", "Direct absorption that is under 1 per μm, but can still matter in a thick piece, begins at the least direct gap of 0.84 eV.", "Some polarisation reaches 1 per μm at 1.24 eV, and at 1.54 eV all of them do, a spread of 0.30 eV. The first polarisation lies along b and the last at 20° from c, 90° apart.", "Up to 8 eV, the mean ε₂, smoothed, has a peak of 17 at 3.4 eV.", "Light of 589 nm lies above the direct gap, so the index there is the real part of a complex one, which we haven't tested and which can change fast with the wavelength. The mean index doesn't rise from 656 nm to 486, where it is 4.46 and 4.36, so it has no Abbe number.", "Sunlight (AM1.5G) offers 56.4 mA/cm² above the band gap of 0.77 eV, of which a film 500 nm thick on a mirror, with no reflection at its front, absorbs 37.8 by direct transitions. With only the radiative loss of a perfect absorber with that gap, a film's efficiency would be 16.6%.", "The remaining notes are on the crystal's structure and ground state.", "In r²SCAN, a gap as narrow as this crystal's is often half the real one, or less."]}, "run_times": {"this_property": ["HSE06 single point with band energies (22 atoms, 40 k-points, bands at 7 k-points): 42 s on 32 vCPUs (AMD EPYC).", "r²SCAN single point with independent-particle optics, 2 runs (22 atoms, 90 k-points): 20 s (1 k-point for the optics, 27 empty bands) and 9.5 min (82 empty bands) on 16 vCPUs (AMD EPYC).", "Together these used 3.0 vCPU-hours."]}}